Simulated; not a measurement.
{"formula": "CsLiAgCl3", "space_group": "Cmcm", "property": "Bader charges", "method": {"name": "r²SCAN+rVV10, with Bader's analysis of the density", "program": "our DFT code", "known_error": "In our tests on over 100 crystals, our DFT code's and VASP's mean charges of an element differed by 0.01 e in the median, and by about 0.3 e at most, in perchlorates, where our DFT code's match a calculation with all the electrons."}, "notes": ["A Bader charge is not an oxidation state: in a salt it's usually smaller, and in an alloy it also counts how the atoms share the space.", "Our own script averages the atoms' charges, and gives any maximum of the density on a bond between two like atoms of a non-metal or metalloid to those atoms.", "The remaining notes are on the crystal's structure and ground state.", "r²SCAN+rVV10 puts Cu's and Ag's filled d levels too high, so such a compound's gap is typically 1 to 2 eV too narrow, and can close."], "structure": {"cell": {"a": 7.068, "b": 12.524, "c": 7.02}, "sites": [["Cs", "4c", 0, 0.2396, 0.25], ["Li", "4c", 0, 0.5486, 0.25], ["Ag", "4c", 0, 0.9375, 0.25], ["Cl", "4c", 0, 0.734, 0.25], ["Cl", "8e", 0.2631, 0, 0]], "relaxed_in": "r²SCAN+rVV10", "starting_structure": "a calculated one from the Alexandria database"}, "values": {"mean_charges_e": {"Cs": 0.87, "Li": 0.9, "Ag": 0.57, "Cl": -0.78}, "mean_basin_volumes_Å3": {"Cs": 38.3, "Li": 3.6, "Ag": 20.1, "Cl": 31.1}}, "ground_state": {"method": "r²SCAN+rVV10", "program": "our DFT code", "energy_above_hull_meV_per_atom": 23, "magnetic_order": "none"}, "run_times": {"this_property": ["Our DFT code, r²SCAN+rVV10 single point with Bader charges (12 atoms, 128 k-points): 27 s on 4 vCPUs (Intel Xeon)."]}}